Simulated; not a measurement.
{"material": "amorphous Ta₆₁Ge₃₉ oxide", "nominal_atomic_percent": {"Ge": 11.8, "O": 69.74, "Ta": 18.46}, "how_its_cells_were_made": "The learned potential PET-MAD-S 1.6 cooled 6 melts of about 98 atoms (starting temperature 4000 to 4300 K) at 89 to 95 K/ps, with its pressure corrected to DFT's, to 45% of their starting temperature, and then to 300 K in a few ps. VASP, in r²SCAN+rVV10 without spin, then relaxed each glass's atoms and volume at 0 K. Springs kept the hot anions from pairing. So fast a quench leaves more disorder than a real glass has, and the composition may really crystallise or unmix.", "cell": "Number 6 of 6. One cell's values scatter about the glass's.", "atoms_in_the_cell": {"Ge": 11, "O": 67, "Ta": 18}, "structure": {"method": "A learned potential's quench, last relaxed in r²SCAN+rVV10 by our DFT code.", "cubic_cell_side_angstrom": 11.108, "positions_angstrom": {"Ge": [[4.83, 5.21, 6.84], [10.87, 2.24, 2.85], [7.76, 1.82, 9.47], [3.08, 4.9, 10.61], [6.96, 2.47, 3.41], [3.95, 2.01, 10.58], [4.17, 3.54, 4.31], [5.88, 7.87, 1.85], [8.32, 8.81, 6.67], [6.31, 7.38, 5.02], [6.07, 4.26, 10.02]], "O": [[1.96, 8.02, 2.12], [4.01, 3.88, 6.04], [10.01, 8.86, 7.13], [6.49, 1.03, 2.56], [9.77, 4.47, 10.53], [0.38, 2.79, 7.1], [8.26, 3.29, 2.64], [5.65, 0.17, 5.81], [7.59, 3.57, 9.12], [3.19, 4.51, 3.29], [9.7, 8.38, 3.28], [0.08, 9.95, 1.28], [9.69, 5.4, 4.84], [3.69, 0.5, 9.75], [5.51, 2.55, 10.03], [4.43, 6.92, 2.03], [7.05, 1.04, 8.08], [6.92, 7.52, 0.5], [3.61, 10.52, 3.85], [0.53, 7.59, 10.87], [11.1, 10.28, 4.4], [5.55, 7.56, 9.27], [3.31, 8.3, 10.77], [0.28, 7.56, 5.13], [9.27, 5.94, 2.05], [10.95, 2.98, 4.44], [7.3, 9.07, 8.02], [1.32, 1.44, 2.63], [10.5, 6.31, 8.64], [7.56, 2.07, 5.03], [10.59, 3.31, 1.55], [2.31, 9.05, 5.73], [6.74, 7.51, 3.34], [5.17, 8.61, 5.55], [8.37, 10.09, 1.74], [2.24, 5.39, 0.91], [3.69, 1.91, 4.02], [5.77, 3.7, 3.65], [5.6, 9.62, 1.77], [9.73, 0.92, 2.93], [3.17, 0.26, 6.85], [4.79, 5.09, 10.94], [0.69, 10.8, 7.24], [1.14, 5.24, 6.15], [2.74, 3.22, 10.23], [4.05, 1.71, 1.21], [5.79, 5.79, 5.51], [7.56, 1.28, 0.0], [1.2, 7.89, 7.62], [7.9, 7.38, 5.79], [7.83, 6.35, 9.17], [2.64, 10.56, 1.24], [5.44, 4.84, 8.38], [3.68, 6.6, 7.12], [3.52, 9.24, 8.17], [1.22, 9.64, 9.64], [9.35, 4.24, 7.18], [7.24, 4.47, 0.33], [9.4, 0.84, 6.75], [2.94, 6.8, 4.48], [0.78, 5.92, 3.06], [6.79, 9.96, 10.51], [2.66, 6.02, 9.35], [9.53, 1.7, 9.28], [1.21, 1.16, 9.15], [9.28, 8.55, 9.8], [8.02, 10.1, 5.51]], "Ta": [[10.82, 1.32, 7.96], [2.03, 6.92, 6.06], [8.92, 4.33, 1.18], [2.74, 6.21, 2.55], [9.1, 5.07, 8.9], [11.03, 8.06, 9.2], [6.88, 10.91, 1.11], [4.12, 10.22, 5.62], [10.06, 10.15, 2.68], [7.34, 8.28, 9.84], [10.29, 6.6, 3.56], [3.76, 7.62, 9.07], [1.76, 9.0, 0.59], [3.06, 0.79, 2.56], [2.41, 10.89, 8.55], [10.74, 4.14, 5.89], [0.44, 9.37, 5.93], [7.51, 0.68, 6.26]]}}, "density": {"method": "The volume that VASP's r²SCAN+rVV10 gave after the learned potential's quench.", "known_error": "It was 4% from the measured density (root mean square) in 45 oxide glasses and dense films.", "g_per_cm3": 6.21}, "thermal_conductivity": {"method": "Calculated by the harmonic theory of Allen and Feldman, in r²SCAN+rVV10 without spin, by our plane-wave PAW DFT code. That relaxed the cell's atoms again at its volume, to 0.003 eV/Å, and found its force constants by perturbation theory, at 500 eV and Γ. They were interpolated to 4×4×4 wavevectors, with the long-ranged forces of the Born charges. A mode's diffusivity sums its couplings to the others by the heat flux, and we gave that sum's delta function a Gaussian's standard deviation of 1.1 meV, which is four spacings of the lower half of the modes. The modes have Bose–Einstein statistics, and the structure is frozen at every temperature. Anharmonicity, the long free paths of sound waves, any electrons' heat and a film's interfaces are left out.", "known_error": "It usually reads low, and it failed its check on films. For about 55 bulk oxide glasses at room temperature, it gave a median 0.8 of the measured value, and 0.65 to 1.1 for eight in ten. About a quarter of those were measured as diffusivities, which we multiplied by our own heat capacities. For 19 oxide and nitride films the median was 0.8 too, but that range was 0.5 to 1.6, and it predicted the changes between one laboratory's films no better than assuming none. In–Zn and In–Ga–Zn oxides read 0.45 to 0.75, and no oxide of Hf or Zr could be checked. Other temperatures are nearly unchecked, and the cold values can be much lower still, as Si₃N₄'s was at 100 K.", "cautions": ["Some of these results are doubtful; see the notes after them."], "at_300_k_w_per_m_k": 0.657, "along_x_y_and_z_at_300_k_w_per_m_k": [0.65, 0.622, 0.7], "by_temperature_w_per_m_k": {"100 K": 0.377, "150 K": 0.49, "200 K": 0.564, "250 K": 0.618, "300 K": 0.657, "400 K": 0.71, "500 K": 0.742, "600 K": 0.762}, "notes_on_the_results": {"cautions": ["In this cell, some interpolated modes away from Γ are imaginary, and are left out."]}}, "dielectric_response": {"method": "Perturbation theory in r²SCAN+rVV10 by our DFT code, on a shifted 2×2×2 mesh, with the ions' part from the harmonic modes at Γ. One soft mode can dominate that part in a cell.", "known_error": "These weren't themselves checked against measurements. In 356 oxide cells both constants were a median 2% above those of a method in VASP, whose static constant erred by about 25% against measured oxides. That one was 1.6 to 1.8 times too high for five of nine films with much La or Zr, and only 0.4 to 0.6 of the four highest measured constants, those of Nb₂O₅, SrTa₂O₆, LaLuO₃ and a bismuth borate.", "electronic_dielectric_constant": 3.73, "static_dielectric_constant": 14.0, "mean_born_charges_e": {"Ge": 3.91, "O": -2.28, "Ta": 6.08}}, "run_times": ["r²SCAN+rVV10 relaxation, perturbation theory with a field and Allen–Feldman sums in our DFT code (96 atoms): 535 s on 16 vCPUs (AMD EPYC)."]}